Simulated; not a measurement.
{"material": "Hf0.5Zr0.5O2 with Ge on 6.25% of the cation sites and Ti on 6.25% of the cation sites, stress-free", "series": ["Hf0.5Zr0.5O2 with 2 Ge on cation sites and 2 X on cation sites, in a cell of 32 formula units, stress-free: the element X changes", "Hf0.5Zr0.5O2 with n Ge on cation sites and n Ti on cation sites, in a cell of 32 formula units, stress-free: the number n changes", "Fluorite oxides with 2 Ge on cation sites and 2 Ti on cation sites, in a cell of 32 formula units, stress-free: the host changes"], "method": "Plane-wave PAW DFT in our DFT code, with static nuclei, in a neutral periodic cell of 32 formula units, Hf14Zr14Ge2Ti2O64. Structures were searched with the learned potential PET-MAD, which also proposed the steps, and relaxed on r²SCAN+rVV10's forces at the k-point (¼, ¼, ¼). Values in r²SCAN, PBEsol and LDA are each relaxed again in that functional, on its own lattice, and HSE06's are single points on the r²SCAN+rVV10 structures. Energies, gaps and charges are taken on four k-points that include Γ, after a search for lower electronic states, which also tries spin in the main method, and in the others if the gap is narrow. A gap is between the last filled and the first empty level there, a defect's included. The smooth cutoff is centred at 570 eV, or 510 eV in HSE06. The cell's edges are free and its angles held. The polar phase's long axis is a, its polar and spacer layers alternate along b, and its polar axis is c. Space groups are those of the pure oxides. The starting state was tested for a plateau by relaxing its atoms further, towards 0.001 eV/Å, and then its cell if they moved, and any fall of over 0.5 meV per formula unit was kept. The reversed states and any minimum on a route weren't tested so. The cations are in one fixed quasi-random arrangement. Coordinations are Hoppe's effective ones, with their weighted bond lengths. The dopants' and vacancies' sites aren't searched again in the reversed state, so it can differ in energy. Uniform reversal is a climbing elastic band on which the rows of anions along c are held in step, as is the ions' net shift along a and b. The atoms are otherwise free. A barrier is its top over the starting state. That top wasn't tested for a second unstable direction, so a lower way may lie beside it. The polarisation is half the charge that a reversal moves along c, by Berry phases. Those phases, and the images' and the reversed state's energies, are at (¼, ¼, ¼). The steepest slope is the field along c at which the band's own path would run downhill throughout. Nothing is relaxed in a field, so it only estimates the intrinsic coercive field. Real films switch by nuclei and moving walls, at lower fields. The free path holds no atoms, and its barrier depends on the cell's size. It was searched with PET-MAD, on which its way between the saddles rests. The other methods have only the saddle that is highest in the main one.", "known_errors": ["The checks against measurements give mean differences, for r²SCAN+rVV10 unless another method is named. Our marks were set beforehand. A value's is in brackets, and changes between compositions or stresses have to be within 50% of their size, with 80% going the right way.", "The polarisation by the tetragonal route, against spontaneous ones inferred from Y-doped HfO2 films: 12% off on 3 values (mark 20%). This met our marks.", "That polarisation, against √3 times the remanent one of (111) HfO2 films with Ce, Y or Zr: 2.1 times as large on 5 values (mark 20%); the changes are 46% off; 2 of 2 go the right way. This missed our marks. A remanent value counts only the part of a film that is polar and switches.", "The steepest slope of a uniform reversal's energy against its polarisation, on the route where it's least, against the coercive fields along c of (111) HfO2 films with Ce, Y or Zr: 7.7 times as large on 5 values (mark 50%). This missed our marks. Films switch by nuclei and moving walls.", "Barriers have no measured values. Other dopants weren't checked, nor the effects of vacancies or strain.", "VASP's r²SCAN+rVV10 differs by 4% on 22 barriers (of 74 meV per formula unit on average).", "In undoped crystals, on 24 barriers (of 106 meV per formula unit on average), the differences from the RPA are 5% for r²SCAN+rVV10, 7% for r²SCAN, 5% for PBEsol, 9% for LDA and 12% for HSE06.", "The free path is searched twice, the second time harder, and the lower sound one is kept. ", "Our DFT code warns that the Berry phases' mesh is coarse, but 2×2×4 k-points changed 15 polarisations by 0.3% at most.", "Another quasi-random arrangement of the dopants changed 48 uniform barriers by 11% on average, and 37 meV per formula unit at most."], "doubts": ["Some of these results are doubtful; see the notes after them."], "starting_state": {"r²SCAN+rVV10": {"a_b_c_A": [5.273, 4.993, 5.04], "volume_per_cation_site_A3": 33.17, "by_element": {"Ge": {"coordination": 5.7, "bond_A": 1.921, "bader_charge_e": 2.52}, "Hf": {"coordination": 6.5, "bond_A": 2.118, "bader_charge_e": 2.73}, "Zr": {"coordination": 6.5, "bond_A": 2.133, "bader_charge_e": 2.69}, "Ti": {"coordination": 5.7, "bond_A": 1.993, "bader_charge_e": 2.36}, "O": {"coordination": 3.2, "bond_A": 2.097, "bader_charge_e": -1.34}}, "mean_anion_shifts_from_fluorite_A": {"tetragonal_along_a": 0.389, "polar_along_c": 0.227, "antipolar_along_c": 0.267}}, "gap_eV": {"r²SCAN+rVV10": 3.38, "HSE06": 4.67}}, "uniform_reversal": {"by the tetragonal structure": {"motion": "The threefold oxygens go back through their fluorite sites, and the same layers end polar.", "barrier_meV_per_formula_unit": {"r²SCAN+rVV10": 26.1, "r²SCAN": 21.3, "PBEsol": 34.3, "HSE06": 19.2}, "polarisation_uC_per_cm2": {"r²SCAN+rVV10": 42.3, "r²SCAN": 35.9, "PBEsol": 44.1, "LDA": 48.4}, "steepest_slope_as_a_field_there_and_back_MV_per_cm": {"r²SCAN+rVV10": [8.4, 7.4], "r²SCAN": [8.1, 6.2], "PBEsol": [13.1, 9.9], "LDA": [8.9, 9.6]}, "reversed_state's_energy_meV_per_formula_unit": {"r²SCAN+rVV10": 9.3, "r²SCAN": 9.3, "PBEsol": 7.9, "LDA": 8.3}, "r²SCAN+rVV10": {"tetragonal_minimum": "yes", "anions'_mean_travel_against_the_cations_A": 0.455, "effective_charge_of_an_anion_over_that_travel_e": -1.92, "images": {"charge_switched_uC_per_cm2": [0.0, 6.5, 12.6, 18.6, 26.3, 34.3, 42.5, 49.2, 57.0, 66.5, 71.8, 78.0, 84.6], "energy_meV_per_formula_unit": [0.0, 4.9, 13.5, 16.1, 12.0, 3.6, -1.1, 4.8, 18.1, 26.4, 24.0, 15.1, 9.3], "largest_force_left_eV_per_A": 0.03}}, "top": {"r²SCAN+rVV10": {"a_b_c_A": [5.282, 5.031, 5.035], "volume_per_cation_site_A3": 33.45, "by_element": {"Ge": {"coordination": 4.2, "bond_A": 1.829, "bader_charge_e": 2.5}, "Hf": {"coordination": 6.3, "bond_A": 2.116, "bader_charge_e": 2.73}, "Zr": {"coordination": 6.0, "bond_A": 2.116, "bader_charge_e": 2.69}, "Ti": {"coordination": 4.8, "bond_A": 1.942, "bader_charge_e": 2.35}, "O": {"coordination": 2.9, "bond_A": 2.077, "bader_charge_e": -1.34}}, "mean_anion_shifts_from_fluorite_A": {"tetragonal_along_a": 0.376, "polar_along_c": -0.128, "antipolar_along_c": -0.153}}, "gap_eV": {"r²SCAN+rVV10": 3.49, "HSE06": 4.76}}}, "with the layers changing roles": {"motion": "The spacer layers turn polar as the polar ones turn into spacers. Halfway is the Pbcn structure, or the tetragonal one where the antipolar shift vanishes.", "barrier_meV_per_formula_unit": {"r²SCAN+rVV10": 34.5, "r²SCAN": 13.8, "PBEsol": 39.2, "HSE06": 4.1}, "HSE06_along_the_band": {"about": "The r²SCAN+rVV10 top is image 4, where the start is 0. HSE06 was run on each inner image whose r²SCAN+rVV10 energy over the start is positive and exceeds 80% of HSE06's at that top, and its highest counts as its top. Its own path wasn't relaxed.", "energy_by_image_meV_per_formula_unit": {"1": -1.7, "2": 3.3, "3": 4.1, "4": -1.0, "5": -10.1, "6": -15.8, "7": -13.7, "8": -7.8, "9": -1.6, "10": -1.6, "11": -6.4}}, "another_way": "In r²SCAN+rVV10 this band keeps an antipolar shift halfway, as the Pbcn structure does. A second band to the same state, begun by the tetragonal structure, has a barrier of 22.8 meV per formula unit. So this route's other values aren't for the lowest way to that state. It's also under the other routes' barriers to reversal.", "polarisation_uC_per_cm2": {"r²SCAN+rVV10": 40.9, "r²SCAN": 35.5, "PBEsol": 42.8, "LDA": 46.9}, "steepest_slope_as_a_field_there_and_back_MV_per_cm": {"r²SCAN+rVV10": [7.6, 8.2], "r²SCAN": [4.7, 6.1], "PBEsol": [8.2, 8.7]}, "reversed_state's_energy_meV_per_formula_unit": {"r²SCAN+rVV10": -2.3, "r²SCAN": -3.6, "PBEsol": -1.5, "LDA": 0.9}, "no_field": "In LDA the band takes another way, or is too irregular for one.", "antipolar_shift_near_halfway_A": {"r²SCAN+rVV10": 0.34, "r²SCAN": 0.36, "PBEsol": 0.34, "LDA": 0.04}, "r²SCAN+rVV10": {"anions'_mean_travel_against_the_cations_A": 0.438, "effective_charge_of_an_anion_over_that_travel_e": -1.93, "images": {"charge_switched_uC_per_cm2": [0.0, 9.8, 19.5, 27.8, 34.4, 39.8, 43.1, 45.9, 49.7, 56.7, 64.6, 73.2, 81.9], "energy_meV_per_formula_unit": [0.0, 7.0, 21.8, 32.2, 34.7, 32.7, 31.3, 31.4, 31.9, 29.5, 19.5, 5.2, -2.3], "largest_force_left_eV_per_A": 0.03}}, "top": {"r²SCAN+rVV10": {"a_b_c_A": [5.494, 4.956, 5.1], "volume_per_cation_site_A3": 34.72, "by_element": {"Ge": {"coordination": 5.7, "bond_A": 1.913, "bader_charge_e": 2.56}, "Hf": {"coordination": 5.7, "bond_A": 2.079, "bader_charge_e": 2.73}, "Zr": {"coordination": 5.7, "bond_A": 2.098, "bader_charge_e": 2.7}, "Ti": {"coordination": 5.6, "bond_A": 1.962, "bader_charge_e": 2.38}, "O": {"coordination": 2.8, "bond_A": 2.062, "bader_charge_e": -1.34}}, "mean_anion_shifts_from_fluorite_A": {"tetragonal_along_a": 0.491, "polar_along_c": 0.048, "antipolar_along_c": 0.307}}, "gap_eV": {"r²SCAN+rVV10": 3.8, "HSE06": 5.1}}}, "across the cation planes": {"motion": "The threefold oxygens go on through a plane of cations, by the Pbcm structure. That moves charge the opposite way to the other two routes.", "barrier_meV_per_formula_unit": {"r²SCAN+rVV10": 144.4, "r²SCAN": 161.9, "PBEsol": 141.6, "LDA": 133.7, "HSE06": 180.4}, "polarisation_uC_per_cm2": {"r²SCAN+rVV10": 80.8, "r²SCAN": 85.9, "PBEsol": 79.4, "LDA": 77.6}, "steepest_slope_as_a_field_there_and_back_MV_per_cm": {"r²SCAN+rVV10": [16.1, 16.1], "r²SCAN": [16.2, 16.7], "PBEsol": [16.1, 15.8], "LDA": [16.4, 16.0]}, "reversed_state's_energy_meV_per_formula_unit": {"r²SCAN+rVV10": 0.8, "r²SCAN": 0.0, "PBEsol": 0.5, "LDA": 1.6}, "r²SCAN+rVV10": {"anions'_mean_travel_against_the_cations_A": 0.82, "effective_charge_of_an_anion_over_that_travel_e": -2.04, "images": {"charge_switched_uC_per_cm2": [0.0, 10.0, 22.5, 39.3, 58.5, 79.2, 102.7, 122.2, 139.1, 151.8, 161.7], "energy_meV_per_formula_unit": [0.0, 9.2, 43.2, 91.6, 128.0, 144.6, 126.0, 92.7, 44.2, 9.7, 0.8], "largest_force_left_eV_per_A": 0.03}}, "top": {"r²SCAN+rVV10": {"a_b_c_A": [5.231, 4.931, 4.975], "volume_per_cation_site_A3": 32.09, "by_element": {"Ge": {"coordination": 5.5, "bond_A": 1.935, "bader_charge_e": 2.48}, "Hf": {"coordination": 6.4, "bond_A": 2.123, "bader_charge_e": 2.72}, "Zr": {"coordination": 6.2, "bond_A": 2.127, "bader_charge_e": 2.67}, "Ti": {"coordination": 5.5, "bond_A": 1.969, "bader_charge_e": 2.33}, "O": {"coordination": 3.0, "bond_A": 2.085, "bader_charge_e": -1.33}}, "mean_anion_shifts_from_fluorite_A": {"tetragonal_along_a": 0.366, "polar_along_c": 0.621, "antipolar_along_c": 0.62}}, "gap_eV": {"r²SCAN+rVV10": 3.56, "HSE06": 4.8}}}}, "easiest_uniform_route": {"r²SCAN+rVV10": "with the layers changing roles", "r²SCAN": "with the layers changing roles", "note": "r²SCAN+rVV10 counts the second band with the layers changing roles. The other methods have only the first bands."}, "lowest_free_path_found": {"search": "PET-MAD relaxed 14 paths, towards 3 reversed states. The one that was kept, by its r²SCAN+rVV10 top, began as the route with the layers changing roles, taken as a moving front. It has 2 high summits in PET-MAD, of which r²SCAN+rVV10 refined 2. No path began from the second, lower band with the layers changing roles, which might have led to a lower one.", "barrier_meV_per_formula_unit": {"r²SCAN+rVV10": 7.6, "r²SCAN": 4.4, "PBEsol": 11.0, "LDA": 14.5}, "r²SCAN+rVV10": {"barrier_eV_per_cell": 0.24, "barrier_over_the_lowest_uniform_one": 0.33, "rows_of_oxygen_at_the_top": {"under a fifth of the way": 8, "on their way": 7, "over four fifths of the way": 1}}, "top": {"r²SCAN+rVV10": {"a_b_c_A": [5.285, 5.012, 5.055], "volume_per_cation_site_A3": 33.48, "by_element": {"Ge": {"coordination": 4.5, "bond_A": 1.827, "bader_charge_e": 2.52}, "Hf": {"coordination": 6.2, "bond_A": 2.111, "bader_charge_e": 2.73}, "Zr": {"coordination": 6.3, "bond_A": 2.128, "bader_charge_e": 2.7}, "Ti": {"coordination": 5.4, "bond_A": 1.954, "bader_charge_e": 2.36}, "O": {"coordination": 2.9, "bond_A": 2.079, "bader_charge_e": -1.34}}, "mean_anion_shifts_from_fluorite_A": {"tetragonal_along_a": 0.378, "polar_along_c": 0.104, "antipolar_along_c": 0.164}}, "gap_eV": {"r²SCAN+rVV10": 3.53, "HSE06": 4.84}}}, "changes": {"from": "Hf0.5Zr0.5O2, stress-free", "the barrier to uniform reversal by the tetragonal structure, in meV per formula unit": {"r²SCAN+rVV10": -36.1, "r²SCAN": -39.8, "PBEsol": -24.9, "HSE06": -40.2, "methods_agree_on_the_sign": "yes"}, "the barrier to uniform reversal with the layers changing roles, in meV per formula unit": {"r²SCAN+rVV10": -63.8, "r²SCAN": -56.3, "PBEsol": -58.1, "HSE06": -50.2, "methods_agree_on_the_sign": "yes among these, but there is no value in LDA"}, "the barrier to uniform reversal across the cation planes, in meV per formula unit": {"r²SCAN+rVV10": -3.8, "r²SCAN": 0.1, "PBEsol": -10.8, "LDA": -14.6, "HSE06": -1.1, "methods_agree_on_the_sign": "too close to tell"}, "the barrier on the lowest free path found, in meV per formula unit": {"r²SCAN+rVV10": -49.2, "r²SCAN": -57.0, "PBEsol": -45.3, "LDA": -41.4, "methods_agree_on_the_sign": "yes", "note": "The two paths lead to different reversed states, by different routes, which the methods can rank differently."}, "the polarisation that reverses by the tetragonal structure, in μC/cm²": {"r²SCAN+rVV10": -11.5, "r²SCAN": -16.1, "PBEsol": -10.4, "LDA": -8.3, "methods_agree_on_the_sign": "yes"}, "the polarisation that reverses across the cation planes, in μC/cm²": {"r²SCAN+rVV10": 13.5, "r²SCAN": 17.4, "PBEsol": 12.4, "LDA": 10.9, "methods_agree_on_the_sign": "yes"}}, "r²SCAN+rVV10_structure_at_the_top_by_the_tetragonal_structure": {"cell_A": [[10.565, 0.0, 0.0], [0.0, 10.061, 0.0], [0.0, 0.0, 10.069]], "fractional_positions": {"Ge": "0.9941 0.9957 0.0141; 0.4828 0.4960 0.5247", "Hf": "0.9852 0.0134 0.5248; 0.0102 0.2400 0.7832; 0.9934 0.5043 0.5198; 0.9978 0.7547 0.2634; 0.2359 0.2473 0.5278; 0.2250 0.7533 0.5095; 0.5119 0.2477 0.2807; 0.5024 0.2569 0.7683; 0.4840 0.5112 0.0290; 0.5077 0.7353 0.2890; 0.7543 0.0155 0.7804; 0.7249 0.2499 0.0186; 0.7407 0.2448 0.5221; 0.7294 0.7419 0.0295", "Zr": "0.0094 0.2389 0.2600; 0.9901 0.5004 0.0236; 0.0103 0.7482 0.7773; 0.2688 0.0107 0.2709; 0.2598 0.9971 0.7730; 0.2539 0.2502 0.0282; 0.2546 0.5001 0.7734; 0.2422 0.7419 0.0248; 0.4957 0.9921 0.0154; 0.4872 0.0023 0.5287; 0.7572 0.9935 0.2731; 0.7650 0.4962 0.2743; 0.7643 0.5077 0.7685; 0.7451 0.7490 0.5309", "Ti": "0.2576 0.5101 0.2788; 0.5129 0.7359 0.7650", "O": "0.1628 0.1326 0.1605; 0.1040 0.1272 0.4043; 0.1401 0.1160 0.6555; 0.0966 0.1009 0.9145; 0.0850 0.3550 0.1127; 0.1775 0.3798 0.3757; 0.0826 0.3583 0.6236; 0.1676 0.3439 0.8672; 0.1470 0.6162 0.1574; 0.0892 0.6328 0.3998; 0.1526 0.6183 0.6453; 0.1031 0.6098 0.8985; 0.0736 0.8633 0.0991; 0.1606 0.8641 0.3525; 0.0743 0.8592 0.6132; 0.1740 0.8427 0.8579; 0.4092 0.1362 0.1474; 0.3569 0.1450 0.3994; 0.3908 0.1347 0.6504; 0.3511 0.1216 0.9005; 0.3301 0.4039 0.1418; 0.4260 0.4037 0.3833; 0.3397 0.3854 0.6296; 0.4071 0.3797 0.8922; 0.3940 0.6476 0.1459; 0.3398 0.6371 0.3899; 0.4183 0.6202 0.6448; 0.3497 0.6246 0.8970; 0.3265 0.9034 0.1063; 0.4153 0.8918 0.3702; 0.3242 0.8935 0.6100; 0.4257 0.8747 0.8584; 0.6550 0.1165 0.1518; 0.6038 0.1122 0.4050; 0.6410 0.1304 0.6557; 0.5957 0.1290 0.8995; 0.5770 0.3576 0.1184; 0.6750 0.3446 0.3603; 0.5800 0.3781 0.6142; 0.6597 0.3692 0.8661; 0.6390 0.6090 0.1575; 0.5905 0.6035 0.4257; 0.6592 0.6436 0.6726; 0.5920 0.6308 0.9038; 0.5789 0.8545 0.1354; 0.6603 0.8502 0.3787; 0.5769 0.8631 0.6380; 0.6684 0.8817 0.8969; 0.9166 0.0989 0.1365; 0.8533 0.1367 0.3903; 0.8919 0.1482 0.6438; 0.8469 0.1555 0.8907; 0.8378 0.3744 0.1202; 0.9288 0.3952 0.3613; 0.8263 0.4062 0.6026; 0.9215 0.4035 0.8573; 0.8930 0.6207 0.1488; 0.8456 0.6351 0.3962; 0.9036 0.6392 0.6451; 0.8513 0.6473 0.8974; 0.8331 0.8639 0.1392; 0.9135 0.8932 0.3776; 0.8264 0.9069 0.6241; 0.9226 0.9127 0.8731"}}, "notes_on_the_results": {"doubts": ["In LDA the band with the layers changing roles settled on another way than in r²SCAN+rVV10, so its top (28.3 meV per formula unit) isn't counted as this route's barrier.", "The structure found as the free path's top lies no higher than an end of its path in HSE06 (-1.6 meV per formula unit), so it's no top there, and isn't given as a barrier.", "The free path's top lies at 0.22 eV a cell in PET-MAD and 0.24 in r²SCAN+rVV10, where an atom has moved 0.58 Å from the path. So the search is a poor guide here, and it wasn't tested that this saddle still joins the two states."]}, "run_times": ["tighter r²SCAN+rVV10 relaxations of the phases in our DFT code, 13 runs (96 atoms): 62 to 236 s each on 8 vCPUs (AMD EPYC 9755).", "one route's r²SCAN+rVV10 relaxations and elastic bands in our DFT code, with starts and steps from PET-MAD, 4 runs (96 atoms): 684 to 1,502 s each on 8 vCPUs (AMD EPYC 9755).", "a search for paths with PET-MAD, and its r²SCAN+rVV10 saddles in our DFT code, 2 runs (96 atoms): 1,352 to 1,497 s each on 16 vCPUs (AMD EPYC 9755, Intel Xeon 6975P-C).", "r²SCAN+rVV10 single points in our DFT code, with a search for lower electronic states and Bader charges (96 atoms): 1,891 s on 8 vCPUs (AMD EPYC 9755).", "the phases, bands and saddle relaxed again in r²SCAN, in our DFT code, with steps from PET-MAD (96 atoms): 2,474 s on 8 vCPUs (AMD EPYC 9755).", "tighter r²SCAN relaxations of the phases in our DFT code (96 atoms): 270 s on 8 vCPUs (AMD EPYC 9755).", "r²SCAN single points in our DFT code, with a search for lower electronic states (96 atoms): 887 s on 8 vCPUs (AMD EPYC 9755).", "the phases, bands and saddle relaxed again in PBEsol, in our DFT code, with steps from PET-MAD (96 atoms): 2,081 s on 8 vCPUs (AMD EPYC 9755).", "tighter PBEsol relaxations of the phases in our DFT code (96 atoms): 249 s on 8 vCPUs (AMD EPYC 9755).", "PBEsol single points in our DFT code, with a search for lower electronic states (96 atoms): 241 s on 8 vCPUs (AMD EPYC 9755).", "the phases, bands and saddle relaxed again in LDA, in our DFT code, with steps from PET-MAD (96 atoms): 2,252 s on 8 vCPUs (AMD EPYC 9755).", "tighter LDA relaxations of the phases in our DFT code (96 atoms): 346 s on 8 vCPUs (AMD EPYC 9755).", "LDA single points in our DFT code, with a search for lower electronic states (96 atoms): 216 s on 8 vCPUs (AMD EPYC 9755).", "HSE06 single points in our DFT code, with a search for lower electronic states, 2 runs (96 atoms): 66 to 97 s each on one H100.", "r²SCAN+rVV10 single points in our DFT code, with a search for lower electronic states and Berry phases (96 atoms): 2,125 s on 8 vCPUs (AMD EPYC 9755).", "r²SCAN single points in our DFT code, with a search for lower electronic states and Berry phases (96 atoms): 2,556 s on 8 vCPUs (AMD EPYC 9755).", "PBEsol single points in our DFT code, with a search for lower electronic states and Berry phases (96 atoms): 749 s on 8 vCPUs (AMD EPYC 9755).", "LDA single points in our DFT code, with a search for lower electronic states and Berry phases (96 atoms): 499 s on 8 vCPUs (AMD EPYC 9755).", "r²SCAN+rVV10 single points in our DFT code, with a search for lower electronic states, 3 runs (96 atoms): 268 to 385 s each on 8 vCPUs (AMD EPYC 9755)."]}